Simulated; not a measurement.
{"formula": "Cu3Mg(OH)6Cl2", "space_group": "P-3m1", "property": "sound speeds, the Debye temperature, and rough estimates of the thermal conductivity", "method": {"name": "Christoffel's equation for sound, starting from the crystal as relaxed in vdW-DF-cx", "program": "VASP 6.6.1", "run_in": "vdW-DF-cx", "by_quantity": ["Debye temperature, longitudinal speed of sound, transverse speed of sound: vdW-DF-cx, from the elastic constants"], "in_general": "The elastic constants, from strained cells in the ground state's own method, give the speeds and the Debye temperature. Cahill's model gives the conductivity of a glass, and Slack's formula a rough one for the crystal, with no scattering calculated and the anharmonicity guessed from Poisson's ratio. In our test on 51 measured crystals, with r²SCAN's elastic constants, Slack's was typically off by a factor of 2.6, either way. The ground state's own program gives the stresses. Our own scripts fit the elastic constants to them, and apply the published formulas."}, "values": {"longitudinal_sound_speed_of_a_polycrystal_in_km/s": 5.0, "shear_sound_speed_of_a_polycrystal_in_km/s": 2.84, "Debye_mean_of_the_sound_speeds_in_km/s": 3.13, "highest_sound_speed_in_any_direction_in_km/s": 5.56, "lowest_sound_speed_in_any_direction_in_km/s": 2.51, "acoustic_impedance_of_a_polycrystal_in_MRayl": 16.8, "Debye_temperature_from_the_elastic_constants_in_K": 423, "least_lattice_thermal_conductivity_at_300_K_by_Cahill's_model_in_W/(m_K)": 1.08, "lattice_thermal_conductivity_at_300_K_by_Slack's_formula_in_W/(m_K)": 2.3}, "structure": {"cell": {"a": 6.226, "c": 5.705}, "sites": [["Cu", "3e", 0.5, 0, 0], ["Mg", "1a", 0, 0, 0], ["O", "6i", 0.1752, 0.8248, 0.1603], ["H", "6i", 0.2025, 0.7975, 0.326], ["Cl", "2d", "1/3", "2/3", 0.6224]], "relaxed_in": "vdW-DF-cx", "starting_structure": "a measured one from the Crystallography Open Database"}, "notes_on_the_results": {"notes": ["Sound, from the elastic constants by VASP's vdW-DF-cx: in a polycrystal 5.00 km/s lengthwise and 2.84 in shear, from a bulk modulus of 47.8 GPa, a shear modulus of 27.1 GPa and a density of 3.36 g/cm³. Its acoustic impedance is 16.8 MRayl.", "The three waves' speeds in km/s are 5.56, 3.19 and 2.51 along a; 4.42, 2.52 and 2.52 along c. Over all directions they range from 2.51 to 5.56.", "Debye temperature: 423 K, from a mean speed of 3.13 km/s, which is over the single crystal's directions and weights the slowest waves most.", "Cahill's model gives 1.08 W/(m K) at 300 K for the conductivity that its lattice would have as a glass, which is roughly the least that it could have.", "Slack's formula gives 2.3 W/(m K) at 300 K, for 18 atoms in the primitive cell and a Grüneisen parameter of 1.56, which is only guessed from Poisson's ratio, 0.26. No scattering of phonons was calculated."]}, "run_times": {"this_calculation": ["The learned potential PET-OMat, finite-difference Hessian to precondition DFT's relaxation, 5 runs (18 atoms): 11 to 17 s each on 4 vCPUs (AMD EPYC), summing to 69 s.", "VASP, vdW-DF-cx relaxation in a fixed cell for the elastic constants, 5 runs (18 atoms, 810 k-points, spin-polarised): from 7.7 min (1 step) to 2.0 h (3 steps) on 32 vCPUs, summing to 4.6 h.", "Together these used 146 vCPU-hours."]}}